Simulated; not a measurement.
{"formula": "ZnGaON", "space_group": "Pmc2_1", "property": "Pockels effect", "method": {"name": "r²SCAN perturbation theory for χ⁽²⁾, the Raman tensors, the Born charges and the vibrations at Γ, in a clamped cell at 0 K and at low optical frequency", "program": "The DFT code, with our own scripts for combining those by Veithen, Gonze and Ghosez's formula", "known_error": "In our tests on three crystals whose gaps in r²SCAN are under 1.5 eV, CdSe's r was 0.9 times the measured one, GaAs's 1.4 times, and CuCl's had the wrong sign."}, "notes": ["r is in Voigt's notation, with x, y and z along a, b and c. Symmetry gives the entries that aren't listed, and all change sign in the inverted crystal.", "Each largest value is over all polarisations of the light and directions of the field. The field's sense, which isn't given, is the one that makes r positive, and its parts' signs follow that.", "A field E changes the refractive index n by −n³rE/2.", "r²SCAN can make the gap of an oxide of Zn far too narrow and the electrons' response too large, as in our tests it made ZnO's d₃₃ three times what Zu et al. (arXiv:2304.14532) measured.", "The remaining notes are on the crystal's structure and ground state.", "The gap of an oxide of Zn, Cd, In or tetravalent Sn in r²SCAN is often half the real one."], "values": {"largest_r_pm_per_V": 4.05, "largest_n3r_pm_per_V": 46.6, "largest_n3r_over_the_permittivity_along_the_field_pm_per_V": 4.33, "of_the_largest_r": {"light_polarised": "at θ = 57° from z and φ = 0° from x", "field": "at θ = 41° from z and φ = 0° from x", "electrons_part_pm_per_V": 3.1, "ions_part_pm_per_V": 0.95, "clamped_permittivity_along_the_field": 10.8, "vibrations_that_give_most": [{"frequency_cm-1": 186, "part_pm_per_V": 0.44, "kinetic_energy": "51% on Zn and 42% on Ga"}, {"frequency_cm-1": 272, "part_pm_per_V": 0.28, "kinetic_energy": "49% on Ga and 46% on Zn"}, {"frequency_cm-1": 370, "part_pm_per_V": 0.22, "kinetic_energy": "86% on O and 11% on Ga"}]}, "r_pm_per_V": {"r13": 3.72, "r51": 2.91, "r33": 1.48, "r23": 0.87, "r42": 0.52}, "electrons_parts_pm_per_V": {"r13": 2.56, "r51": 2.53, "r33": 0.98, "r23": 0.43, "r42": 0.42}, "ions_parts_pm_per_V": {"r13": 1.16, "r51": 0.37, "r33": 0.51, "r23": 0.44, "r42": 0.11}, "refractive_indices_for_light_polarised": {"along a": 2.255, "along b": 2.227, "along c": 2.265}}, "structure": {"cell": {"a": 3.227, "b": 5.541, "c": 5.229}, "sites": [["Zn", "2a", 0, 0.175, 0], ["Ga", "2b", 0.5, 0.3482, 0.4839], ["O", "2a", 0, 0.1805, 0.6009], ["N", "2b", 0.5, 0.3368, 0.1234]], "relaxed_in": "r²SCAN", "starting_structure": "a calculated one from the Materials Project"}, "ground_state": {"method": "r²SCAN", "program": "dft", "energy_above_hull_meV_per_atom": 76, "magnetic_order": "none"}, "notes_on_the_results": {"notes": ["The electrons' response keeps r²SCAN's own gap, which is about 0.8 eV on its k-mesh, though a mesh can miss the band edges. The cell is clamped, as above its acoustic resonances, so the part that a piezoelectric strain adds is left out.", "The product n³r is largest for about the same light and field as r.", "The ratio of n³r to the clamped permittivity along the field is largest for about the same light and field as r.", "The remaining notes are on the crystal's structure and ground state.", "The crystal lies 76 meV per atom above another structure of this formula, one from our own calculations in space group P3m1."]}, "run_times": {"this_property": ["r²SCAN DFPT Raman tensors and χ⁽²⁾ with their ground state (8 atoms, 140 k-points, 832-point k-mesh for the density and further k-points of its own for the field's response): 3.9 min on 16 vCPUs (Intel Xeon).", "r²SCAN DFPT Γ-point phonons, permittivity and Born charges with their ground state (8 atoms, 224 k-points, further k-points of its own for the field's response): 95 s on 4 vCPUs (Intel Xeon 6975P-C).", "Together these used 68 vCPU-minutes."]}}